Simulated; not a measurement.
{"formula": "NaLiSc2F8", "space_group": "Cmmm", "property": "Bader charges", "method": {"name": "r²SCAN, with Bader's analysis of the density", "program": "our DFT code", "known_error": "In our tests on over 100 crystals, our DFT code's and VASP's mean charges of an element differed by 0.01 e in the median, and by about 0.3 e at most, in perchlorates, where our DFT code's match a calculation with all the electrons."}, "notes": ["A Bader charge is not an oxidation state: in a salt it's usually smaller, and in an alloy it also counts how the atoms share the space.", "Our own script averages the atoms' charges, and gives any maximum of the density on a bond between two like atoms of a non-metal or metalloid to those atoms.", "The remaining notes are on the crystal's structure and ground state.", "The gap of a halide in r²SCAN is typically 25 to 35% too narrow, by our tests."], "structure": {"cell": {"a": 6.7, "b": 6.972, "c": 6.478}, "sites": [["Na", "2a", 0, 0, 0], ["Li", "2d", 0, 0, 0.5], ["Sc", "4l", 0, 0.5, 0.2551], ["F", "4i", 0, 0.3206, 0], ["F", "4j", 0, 0.3115, 0.5], ["F", "8o", 0.2071, 0, 0.2693]], "relaxed_in": "r²SCAN", "starting_structure": "a calculated one from the Alexandria database"}, "values": {"mean_charges_e": {"Na": 0.9, "Li": 0.93, "Sc": 2.25, "F": -0.79}, "mean_basin_volumes_Å3": {"Na": 7.6, "Li": 3.2, "Sc": 8.3, "F": 15.5}}, "ground_state": {"method": "r²SCAN", "program": "our DFT code", "energy_above_hull_meV_per_atom": 49, "magnetic_order": "none"}, "run_times": {"this_property": ["Our DFT code, r²SCAN single point with Bader charges (12 atoms, 256 k-points): 15 s on 4 vCPUs (Intel Xeon)."]}}